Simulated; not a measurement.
{"formula": "ZnAs", "space_group": "Pbca", "property": "lattice thermal conductivity", "of": {"temperature_K": 300}, "method": {"name": "the phonons' Boltzmann equation with three-phonon, four-phonon and isotope scattering, and wave-like tunnelling between branches, on forces from r²SCAN", "program": "The DFT code, phono3py 4.13 and FourPhonon 1.3, with our own scripts for the force constants", "known_error": "In our test of r²SCAN near 300 K on 44 crystals that are bonded in three dimensions, it lay typically 13% above single crystals' measured values and 50% above polycrystals', and one in ten was off by a factor of 2."}, "notes": ["The conductivity is a mean over directions, for the perfect lattice as it is at 0 K, whether or not that survives to this temperature.", "The force constants were fitted to the forces in 86 randomly displaced supercells, with Born charges found by perturbation theory with r²SCAN.", "The strongest bonds set the cubic forces' share, which says little of a loosely held atom.", "The carriers' medians are weighted by the heat that each mode carries, and that of the free path needn't be the product of the other two. These medians follow whichever modes still carry the heat, so more scattering can raise them.", "Branches are counted from the lowest at each wavevector.", "The phonons' mesh has 441 wavevectors, and a listed mode's share of the heat is that of all its equivalent wavevectors together. The modes nearest Γ also stand for the longer waves that the mesh misses, so their shares, and those of the lowest frequencies, depend on the mesh.", "Tunnelling between branches is in the conductivity, and is left out of the shares of the heat and of the medians.", "The grains' walls are taken to scatter every phonon. The values by axis within one grain have the bulk crystal's tunnelling.", "Wavevectors q are in the reciprocal axes of the conventional cell."], "values": {"conductivity_W_per_m_K": 3.3, "conductivity_by_axis_W_per_m_K": {"a": 2.9, "b": 3.5, "c": 3.5}, "isotopically_pure_conductivity_W_per_m_K": 3.3, "conductivity_in_100_nm_grains_W_per_m_K": 1.9, "conductivity_by_axis_within_one_100_nm_grain_W_per_m_K": {"a": 1.8, "b": 1.9, "c": 1.9}, "frequency_below_which_heat_is_carried_in_100_nm_grains_cm-1": {"50%": 46, "90%": 123}, "percent_of_heat_by_the_lowest_three_branches_in_100_nm_grains": 73, "lattice_thermal_diffusivity_mm2_per_s": 1.6, "isochoric_heat_capacity_MJ_per_m3_K": 2.03, "heat_carriers": {"median_free_path_nm": 89, "median_speed_km_per_s": 2.4, "median_lifetime_ps": 26, "percent_of_heat_capacity_that_carries_half_the_heat": 0.32}, "frequency_below_which_heat_is_carried_cm-1": {"50%": 37, "90%": 78}, "percent_of_heat_by_frequency_cm-1": {"0 to 20": 15, "20 to 40": 38, "40 to 60": 30, "60 to 80": 7, "80 to 100": 2, "100 to 120": 2, "120 to 140": 4, "over 140": 3}, "percent_of_heat_by_branch": {"1": 34, "2": 24, "3": 26, "4": 2, "5": 1, "6": 1, "7 to 48": 11}, "modes_that_carry_the_most_heat": [{"branch": 3, "at": "q = (0, 1/7, 0)", "equivalent_wavevectors": 2, "frequency_cm-1": 32, "speed_km_per_s": 4.8, "lifetime_ps": 65, "percent_of_heat": 5.6}, {"branch": 1, "at": "q = (0, 1/7, 1/7)", "equivalent_wavevectors": 4, "frequency_cm-1": 25, "speed_km_per_s": 2.6, "lifetime_ps": 97, "percent_of_heat": 4.0}, {"branch": 1, "at": "q = (0, 1/7, 0)", "equivalent_wavevectors": 2, "frequency_cm-1": 14, "speed_km_per_s": 2.1, "lifetime_ps": 220, "percent_of_heat": 3.7}, {"branch": 3, "at": "q = (0, 1/7, 1/7)", "equivalent_wavevectors": 4, "frequency_cm-1": 40, "speed_km_per_s": 4.2, "lifetime_ps": 33, "percent_of_heat": 3.6}, {"branch": 3, "at": "q = (0, 0, 1/7)", "equivalent_wavevectors": 2, "frequency_cm-1": 29, "speed_km_per_s": 4.5, "lifetime_ps": 50, "percent_of_heat": 3.5}, {"branch": 1, "at": "q = (0, 0, 1/7)", "equivalent_wavevectors": 2, "frequency_cm-1": 14, "speed_km_per_s": 2.2, "lifetime_ps": 190, "percent_of_heat": 3.3}, {"branch": 3, "at": "q = (1/9, 0, 1/7)", "equivalent_wavevectors": 4, "frequency_cm-1": 42, "speed_km_per_s": 4.4, "lifetime_ps": 27, "percent_of_heat": 3.2}, {"branch": 3, "at": "q = (1/9, 1/7, 1/7)", "equivalent_wavevectors": 8, "frequency_cm-1": 51, "speed_km_per_s": 4.1, "lifetime_ps": 16, "percent_of_heat": 3.1}], "heat_capacity_weighted_anharmonic_linewidth_percent_of_frequency": 3.9, "cubic_forces_at_classical_thermal_displacements_percent_of_harmonic": 21, "four_phonon_percent_of_heat_carrying_phonons_scattering": 8, "tunnelling_percent_of_conductivity": 6}, "measured": ["Measured: thermal conductivity 2 W/(m K) (295 K, total conductivity measured at 2-400 K)."], "structure": {"cell": {"a": 5.676, "b": 7.24, "c": 7.563}, "sites": [["Zn", "8c", 0.0361, 0.1149, 0.1333], ["As", "8c", 0.1367, 0.5738, 0.8991]], "relaxed_in": "r²SCAN", "starting_structure": "a measured one from the Crystallography Open Database"}, "ground_state": {"method": "r²SCAN", "program": "dft", "energy_above_hull_meV_per_atom": 23, "magnetic_order": "none"}, "notes_on_the_results": {"notes": ["The conductivity would be 9% higher without four-phonon scattering, and 1% lower in the relaxation-time approximation.", "Our own correction for the longest sound waves, which phono3py's mesh samples poorly, gives 19% of the conductivity.", "Tunnelling isn't calculated again for the mean values without four-phonon scattering, with one isotope of each element and in grains, but is held at 0.21 W/(m K).", "By the fitted force constants, the lowest optical mode at Γ is 58 cm⁻¹, moving the atoms mostly along c, with 60% of its kinetic energy on Zn and 40% on As; and the lowest mode of the waves that double the cell, at q = (0, 1/2, 0), is 43 cm⁻¹, moving the atoms mostly along c, with 53% of its kinetic energy on Zn and 47% on As.", "A separate calculation of its harmonic spectrum, by frozen waves, found no imaginary mode at its own wavevectors.", "The remaining notes are on the crystal's structure and ground state.", "At its size, the gap in r²SCAN is typically 20 to 40% too narrow, by our tests, and can be under half the real one."]}, "run_times": {"this_property": ["Drawing of randomly displaced supercells: 2 s on 4 vCPUs (AMD EPYC).", "r²SCAN single point, 26 runs: from 25 s (48 atoms, 2×2×2 k-mesh) to 3.6 min (64 atoms, 6 k-points) on 4 vCPUs, summing to 37 min.", "r²SCAN single point, 11 runs (80 atoms): from 3 s (2×2×2 k-mesh) to 4 s (12 k-points) on one H100 GPU, summing to 37 s.", "r²SCAN single point, 53 runs: from 10 s (48 atoms, 2×2×2 k-mesh) to 2.2 min (80 atoms, 9 k-points) on 16 vCPUs, summing to 22 min.", "r²SCAN DFPT permittivity and Born charges with their ground state (16 atoms, 72 k-points, 336-point k-mesh for the density and further k-points of its own for the field's response): 2.2 min on 16 vCPUs (Intel Xeon).", "phono3py and FourPhonon, phonon Boltzmann transport with three-phonon scattering and randomly sampled four-phonon processes, after a fit of force constants to given forces (16 atoms, 441 three-phonon q-points): 3.7 min on 16 vCPUs (AMD EPYC).", "Together these used 9.9 vCPU-hours and 37 s of an H100."]}}